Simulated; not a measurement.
{"molecule": "SiH3Ph", "what": "The cross section and rate for the ionisation of phenylsilane by electrons, with its polarisability, in the gas", "formula": "C6H8Si", "ligands": {"Ph": "phenyl"}, "about": "Each species is calculated as one molecule in vacuum, in its lowest form found. Molecules are chosen to fill series, and some have never been made.", "series": ["The ions of MH3Ph, in the gas", "The ions of SiPhX3, in the gas", "The ions of SiH3X, in the gas", "The ions of SiHₙPh, in the gas"], "method": {"structure": "The lowest form found of the neutral, a singlet, from starts that the learned potential OrbMol-v2 proposed. It was relaxed in ωB97X-D3(BJ), in PySCF.", "cross_section": "The binary-encounter-Bethe (BEB) model of Kim and Rudd (Phys. Rev. A 50, 3954), a formula with no fitted constant, on the binding and kinetic energies of Hartree–Fock orbitals from PySCF 2.15.1. Those are in def2-TZVP. The level with the largest share (100%) of the orbital that ωB97X-D3(BJ)'s ion lacks is moved to ωB97M-V's vertical ionisation energy, as is any that lies above that, and the others keep Hartree–Fock's energies, which are often too deep. The rates depend strongly on those levels, so they're rougher than the peak. It's the total over all the ions that a collision gives, but leaves out excitation followed by autoionisation. Orbitals of like energies are listed together. Atoms beyond Ne have that basis uncontracted, and SBKJC core potentials, after Huo and Kim (Chem. Phys. Lett. 319, 576). Ionisation from those cores is left out.", "on_G₀W₀'s_levels": "The same sum, on ωB97X-D3(BJ)'s orbitals in that basis, with their binding energies from PySCF's G₀W₀ (density-fitted, by analytic continuation), and with no level moved. Each estimates a band of the photoelectron spectrum, without spin–orbit coupling, though beyond about 20 eV a real band often breaks up into satellites. Levels that DFT puts deeper than 40 eV only keep DFT's energies, and are marked so. A level's make-up is Löwdin's, in the free atoms' orbitals.", "dipole_and_polarisability": "ωB97M-V without its VV10 term, in PySCF, with all electrons in x2c-TZVPPall and diffuse functions. The polarisability is the electronic part alone, from the dipole in small static fields."}, "checks_against_measurements": ["On 13 measured peak cross sections of main-group molecules (etchants, CO2 and halides of Si, Ga, Ge and Sn), BEB on Hartree–Fock's levels is off by a mean of 1.54 Å² (20.6%), and it misses the limits that were set beforehand (20% in values, 50% in their differences, and 85% of those with the right sign). Its mean signed error is -9.8%, and its largest is 3.71 Å². Its differences between related molecules are 38% off, and 10 of the 11 that are clearly not zero have the right sign. On those 13, BEB on G₀W₀'s levels is off by 22.7%, and misses the limits too. On 7 more (alcohols, oxides of nitrogen and C2H2), which are too few to judge, the two are off by 12.5% and 20.6%, or 16.1% and 19.5% with a rough value for SiMe4.", "The rates, and the cross sections away from the peak, aren't checked.", "On 240 measured photoelectron bands up to 20 eV, of 50 small closed-shell molecules with no metal (matched in order), G₀W₀ is off by a mean of 0.24 eV (1.6%) and at most 1.0 eV, which passes the limit of 3% that was set beforehand. On 58 measured first bands of closed shells, many with heavy atoms, G₀W₀ is off by a mean of 0.15 eV (1.3%) and at most 0.5 eV, which passes the limit of 3% that was set beforehand. Radicals' aren't checked.", "On 16 measured polarisabilities (of hydrides, halides, three metallocenes and OsO4), ωB97M-V is off by a mean of 0.31 Å³ (3.6%), which passes the limit of 6% that was set beforehand, as do its trends. It had no case like this one, so this counts as unchecked."], "vertical_ionisation_energy_eV": {"ωB97M-V": 9.23, "PBE0-D3(BJ)": 9.14, "r²SCAN-D4": 9.08, "B2GP-PLYP-D3(BJ)": 9.28, "CCSD(T)": 9.38}, "Hartree–Fock_orbitals_[binding_eV,kinetic_eV,electrons]": [[9.3, 27.7, 4, "moved to the ionisation energy"], [12.3, 33.9, 2], [13.0, 16.8, 4], [13.5, 36.4, 2], [14.0, 21.2, 2], [15.0, 32.1, 2], [16.0, 32.2, 2], [17.0, 38.8, 2], [17.1, 32.5, 2], [18.5, 23.7, 2], [19.9, 18.8, 2], [22.5, 37.5, 4], [27.6, 41.8, 4], [31.3, 39.0, 2], [305.8, 435.9, 12]], "BEB_cross_section_Å²": {"10 eV": 0.268, "12 eV": 0.983, "15 eV": 2.67, "20 eV": 6.23, "30 eV": 11.5, "50 eV": 15.8, "70 eV": 16.5, "100 eV": 15.9, "200 eV": 12.4, "500 eV": 7.17, "1000 eV": 4.32}, "its_peak": {"eV": 70, "Å²": 16.5}, "BEB_rate_coefficient_for_Maxwellian_electrons_m³_per_s": {"kT = 2 eV": {"value": 5.2e-16, "with_the_methods'_highest_and_lowest_ionisation_energies": [4.8e-16, 5.6e-16]}, "kT = 3 eV": {"value": 3.8e-15, "with_the_methods'_highest_and_lowest_ionisation_energies": [3.6e-15, 4e-15]}, "kT = 5 eV": {"value": 2.3e-14, "with_the_methods'_highest_and_lowest_ionisation_energies": [2.3e-14, 2.4e-14]}, "kT = 10 eV": {"value": 1.2e-13, "with_the_methods'_highest_and_lowest_ionisation_energies": [1.2e-13, 1.2e-13]}}, "on_G₀W₀'s_levels": {"G₀W₀_levels_[binding_eV,kinetic_eV,electrons,make-up]": [[9.4, 29.7, 4, "95% C 2p"], [11.2, 34.7, 2, "62% C 2p"], [12.3, 22.8, 2, "49% H 1s, 26% Si 3p"], [12.4, 16.5, 2, "50% H 1s, 32% Si 3p"], [12.5, 31.2, 2, "49% C 2p, 39% H 1s"], [12.9, 23.5, 2, "85% C 2p"], [13.7, 32.7, 2, "62% C 2p, 26% H 1s"], [14.6, 33.0, 2, "72% C 2p, 25% H 1s"], [15.4, 36.4, 4, "68% C 2p"], [16.9, 24.3, 2, "41% C 2p, 34% H 1s"], [18.1, 19.6, 2, "41% C 2p, 29% H 1s"], [19.8, 37.4, 4, "50% C 2p, 29% C 2s"], [23.6, 42.5, 4, "60% C 2s, 27% C 2p"], [26.5, 39.6, 2, "72% C 2s"], [279.8, 435.4, 12, "99% C 1s", "DFT's"]], "BEB_cross_section_Å²": {"10 eV": 0.208, "12 eV": 0.948, "15 eV": 3.13, "20 eV": 7.31, "30 eV": 13.3, "50 eV": 17.7, "70 eV": 18.4, "100 eV": 17.6, "200 eV": 13.6, "500 eV": 7.84, "1000 eV": 4.72}, "its_peak": {"eV": 68, "Å²": 18.4}, "BEB_rate_coefficient_for_Maxwellian_electrons_m³_per_s": {"kT = 2 eV": 5.5e-16, "kT = 3 eV": 4.3e-15, "kT = 5 eV": 2.7e-14, "kT = 10 eV": 1.3e-13}, "agreement": "Its first level, at 9.33 eV, is 1% above ωB97M-V's vertical ionisation energy. Its peak is 12% above that on Hartree–Fock's levels, and its rate at kT = 3 eV is 12% above theirs."}, "in_ωB97M-V": {"dipole_moment_D": 0.94, "mean_polarisability_Å³": 14.6}, "atoms_in_ωB97X-D3(BJ)_Å": "Si 0.000 0.000 0.000; H 1.269 0.076 0.773; H -0.093 1.167 -0.916; H 0.037 -1.244 -0.816; C -1.486 -0.820 2.293; C -2.588 -0.836 3.148; C -3.693 -0.024 2.878; C -3.690 0.802 1.753; C -2.584 0.815 0.900; C -1.467 0.003 1.155; H -0.626 -1.459 2.519; H -2.587 -1.483 4.030; H -4.557 -0.034 3.548; H -4.551 1.442 1.540; H -2.591 1.470 0.023", "run_times": ["ωB97X-D3(BJ) relaxations of a neutral species, with its vibrations, and its single points in four functionals and with spin–orbit coupling, and its ions at that structure, its Hartree–Fock orbitals and its dipole in small fields, in PySCF (15 atoms): 282 s on 8 vCPUs (AMD EPYC).", "ωB97X-D3(BJ) single points of a neutral and its cation, with the neutral's Hartree–Fock orbitals and G0W0 levels, in PySCF (15 atoms): 58 s on 4 vCPUs (AMD EPYC)."]}